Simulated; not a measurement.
{"formula": "CaBi2Ta2O9", "space_group": "C2/m", "property": "Bader charges", "method": {"name": "r²SCAN, with Bader's analysis of the density", "program": "our DFT code", "known_error": "In our tests on over 100 crystals, our DFT code's and VASP's mean charges of an element differed by 0.01 e in the median, and by about 0.3 e at most, in perchlorates, where our DFT code's match a calculation with all the electrons."}, "notes": ["Sites are numbered by element in the order of the structure's list, and are given only where an element's atoms differ by 0.05 e or more.", "A Bader charge is not an oxidation state: in a salt it's usually smaller, and in an alloy it also counts how the atoms share the space.", "Our own script averages the atoms' charges, and gives any maximum of the density on a bond between two like atoms of a non-metal or metalloid to those atoms.", "The values leave out spin–orbit coupling."], "structure": {"cell": {"a": 5.521, "b": 5.521, "c": 12.757, "beta": 99.05}, "sites": [["Ca", "2a", 0, 0, 0], ["Bi", "4i", 0.2511, 0, 0.3995], ["Ta", "4i", 0.4333, 0, 0.8366], ["O", "2b", 0, 0.5, 0], ["O", "4h", 0, 0.2537, 0.5], ["O", "4i", 0.3988, 0, 0.6865], ["O", "8j", 0.1982, 0.2518, 0.8555]], "relaxed_in": "r²SCAN", "starting_structure": "a calculated one from the Materials Project"}, "values": {"mean_charges_e": {"Ca": 1.65, "Bi": 1.97, "Ta": 3.04, "O": -1.3}, "charges_of_unlike_sites_e": {"O1": -1.39, "O2": -1.22, "O3": -1.26, "O4": -1.33}, "mean_basin_volumes_Å3": {"Ca": 12.0, "Bi": 19.9, "Ta": 8.9, "O": 13.6}}, "ground_state": {"method": "r²SCAN", "program": "our DFT code", "energy_above_hull_meV_per_atom": 44, "magnetic_order": "none"}, "notes_on_the_results": {"notes": ["The remaining notes are on the crystal's structure and ground state.", "The crystal's relaxation began in space group P-1 with 14 atoms in the primitive cell, and ended within 0.03 Å of the higher symmetry of space group C2/m.", "The crystal lies 44 meV per atom above another structure of this formula, a measured one (COD 1526607) in space group Cmc2_1.", "Without spin–orbit coupling, a wide gap in r²SCAN of an oxide of Bi is typically within about 10% of the measured edge of absorption."]}, "run_times": {"this_property": ["Our DFT code, r²SCAN single point with Bader charges (14 atoms, 240 k-points): 13 s on 16 vCPUs (AMD EPYC)."]}}